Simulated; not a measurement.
{"formula": "Cu2GaAlS4", "space_group": "I-42m", "property": "effective masses", "method": {"name": "r²SCAN without spin–orbit coupling or phonons, as the bare bands' conductivity masses, averaged over each edge's carriers at 300 K", "program": "The DFT code and BoltzTraP2 26.3.1", "known_error": "In our tests against HSE06 with spin–orbit coupling, r²SCAN's mean masses were 8% off for the electrons of 12 semiconductors and 13% off for the holes of nine, which were mostly too light."}, "notes": ["A carrier's mass is the harmonic mean over directions.", "The distance to the next band is the least at one k-point, among the states within 0.1 eV of the edge.", "Spin–orbit coupling splits a degenerate valence top, and can make the holes' density-of-states mass lighter.", "The remaining notes are on the crystal's structure and ground state.", "r²SCAN puts Cu's and Ag's filled d levels too high, so such a compound's gap is typically 0.6 to 1.1 eV too narrow, and can close."], "structure": {"cell": {"a": 5.249, "c": 10.704}, "sites": [["Cu", "4d", 0, 0.5, 0.25], ["Ga", "2a", 0, 0, 0], ["Al", "2b", 0, 0, 0.5], ["S", "8i", 0.2478, 0.2478, 0.3749]], "relaxed_in": "r²SCAN", "starting_structure": "a calculated one from the Alexandria database"}, "values": {"electron_mass_mₑ": 0.26, "electron_masses_by_direction_mₑ": {"in the ab plane": 0.23, "along c": 0.33}, "electron_density_of_states_mass_mₑ": 0.25, "effective_density_of_conduction_states_at_300_K_per_cm3": 3.1e+18, "conduction_bottom_at": "Γ", "distance_to_the_next_conduction_band_eV": 0.92, "hole_mass_mₑ": 0.98, "hole_masses_by_direction_mₑ": {"in the ab plane": 0.94, "along c": 1.1}, "hole_density_of_states_mass_mₑ": 1.9, "effective_density_of_valence_states_at_300_K_per_cm3": 6.4e+19, "valence_top_at": "Γ", "distance_to_the_next_valence_band_eV": 0.0}, "ground_state": {"method": "r²SCAN", "program": "dft", "energy_above_hull_meV_per_atom": 13, "magnetic_order": "none"}, "notes_on_the_results": {"notes": ["Two bands meet at the valence top.", "The remaining notes are on the crystal's structure and ground state.", "Another structure of this formula, one from the Materials Project in space group I-4, lies 11 meV per atom below the crystal."]}, "run_times": {"this_property": ["r²SCAN single point with band energies, 3 runs (8 atoms, 75 k-points): from 8 s (bands at 46 k-points) to 20 s (bands at 180 k-points) on 4 vCPUs (AMD EPYC), summing to 40 s.", "r²SCAN single point with band energies, 3 runs (8 atoms, 75 k-points): from 6 s to 13 s (both of those: bands at 320 k-points) on 16 vCPUs (AMD EPYC), summing to 28 s.", "BoltzTraP2, band interpolation and Boltzmann transport (8 atoms, 3 bands, 455 irreducible k-points): 28 s on 4 vCPUs (AMD EPYC).", "Together these used 12 vCPU-minutes."]}}